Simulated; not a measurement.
{"material": "amorphous Si₈₂B₁₈ oxynitride with 25% N", "nominal_atomic_percent": {"B": 6.67, "N": 15.73, "O": 47.2, "Si": 30.4}, "how_its_cells_were_made": "The learned potential PET-MAD-S 1.6 cooled 6 melts of about 98 atoms (starting temperature 4000 to 4400 K) at 110 to 120 K/ps, with its pressure corrected to DFT's, to 45% of their starting temperature, and then to 300 K in a few ps. VASP, in r²SCAN+rVV10 without spin, then relaxed each glass's atoms and volume at 0 K. Springs kept the hot anions from pairing. So fast a quench leaves more disorder than a real glass has, and the composition may really crystallise or unmix.", "cell": "Number 6 of 6. One cell's values scatter about the glass's.", "atoms_in_the_cell": {"B": 6, "N": 16, "O": 47, "Si": 31}, "structure": {"method": "A learned potential's quench, last relaxed in r²SCAN+rVV10 by our DFT code.", "cubic_cell_side_angstrom": 10.915, "positions_angstrom": {"B": [[0.89, 3.47, 7.74], [3.67, 9.78, 10.59], [7.74, 9.79, 8.58], [7.29, 2.43, 2.52], [0.72, 4.02, 3.16], [10.67, 0.91, 3.0]], "N": [[8.82, 8.33, 2.12], [8.86, 10.78, 8.57], [4.16, 1.47, 2.57], [0.31, 0.44, 6.81], [2.34, 1.12, 4.75], [1.83, 3.2, 2.5], [10.19, 6.51, 4.03], [1.39, 3.0, 6.44], [7.01, 9.99, 9.79], [6.35, 7.81, 0.75], [3.53, 3.77, 4.17], [8.5, 5.86, 1.7], [1.0, 4.56, 4.42], [0.39, 6.15, 6.59], [10.47, 3.22, 8.33], [3.08, 5.38, 6.44]], "O": [[4.67, 6.91, 8.1], [6.82, 1.4, 3.32], [3.43, 8.34, 1.83], [6.52, 4.16, 10.03], [5.55, 4.6, 7.67], [1.1, 9.68, 8.95], [4.1, 3.84, 1.38], [10.02, 7.69, 8.38], [6.58, 2.79, 1.42], [0.71, 3.35, 10.77], [7.86, 3.56, 7.85], [10.23, 5.5, 9.72], [10.79, 9.65, 0.5], [2.46, 10.17, 0.09], [3.87, 8.88, 9.54], [10.61, 4.23, 2.31], [9.1, 7.78, 6.05], [2.17, 7.04, 8.5], [0.18, 1.4, 1.76], [0.67, 8.78, 6.55], [10.09, 10.59, 2.96], [7.47, 6.6, 3.91], [7.6, 1.76, 10.1], [1.52, 7.75, 0.18], [9.53, 4.35, 5.87], [5.42, 9.99, 2.86], [6.73, 8.7, 5.19], [2.58, 1.81, 0.46], [9.16, 3.65, 0.18], [8.75, 10.34, 5.95], [4.85, 0.45, 4.99], [9.09, 1.85, 6.45], [1.61, 4.45, 8.4], [8.75, 7.58, 10.47], [3.7, 6.55, 10.66], [2.8, 10.31, 6.75], [3.26, 9.44, 4.25], [2.62, 5.89, 2.09], [7.82, 6.01, 8.6], [5.02, 2.01, 10.62], [7.35, 8.92, 7.65], [4.97, 7.49, 3.66], [8.65, 10.84, 0.75], [4.82, 10.18, 0.3], [8.43, 3.14, 2.74], [10.84, 1.6, 4.2], [5.67, 6.28, 5.76]], "Si": [[6.06, 9.17, 10.87], [9.18, 6.65, 9.26], [7.96, 7.34, 0.94], [2.37, 4.18, 5.41], [0.86, 1.54, 5.58], [10.34, 3.91, 9.95], [1.78, 5.82, 7.52], [9.59, 9.77, 1.62], [3.15, 4.44, 2.53], [6.23, 7.26, 4.62], [8.91, 6.86, 3.13], [9.25, 3.32, 7.09], [9.09, 4.28, 1.71], [3.01, 2.19, 3.6], [3.34, 10.73, 5.25], [6.92, 4.65, 8.53], [9.49, 0.4, 7.03], [1.16, 9.27, 10.56], [4.71, 5.77, 6.93], [10.51, 7.62, 6.83], [4.28, 8.83, 3.12], [6.49, 2.72, 10.73], [3.6, 7.31, 9.22], [5.4, 0.6, 3.43], [1.27, 10.03, 7.36], [8.18, 0.27, 10.15], [2.8, 7.11, 0.99], [7.99, 8.94, 6.15], [10.59, 5.42, 5.16], [4.06, 2.22, 0.99], [1.22, 2.42, 1.06]]}}, "density": {"method": "The volume that VASP's r²SCAN+rVV10 gave after the learned potential's quench.", "known_error": "It was 4% from the measured density (root mean square) in 45 oxide glasses and dense films.", "g_per_cm3": 2.44}, "thermal_conductivity": {"method": "Calculated by the harmonic theory of Allen and Feldman, in r²SCAN+rVV10 without spin, by our plane-wave PAW DFT code. That relaxed the cell's atoms again at its volume, to 0.003 eV/Å, and found its force constants by perturbation theory, at 500 eV and Γ. They were interpolated to 4×4×4 wavevectors, with the long-ranged forces of the Born charges. A mode's diffusivity sums its couplings to the others by the heat flux, and we gave that sum's delta function a Gaussian's standard deviation of 1.7 meV, which is four spacings of the lower half of the modes. The modes have Bose–Einstein statistics, and the structure is frozen at every temperature. Anharmonicity, the long free paths of sound waves, any electrons' heat and a film's interfaces are left out.", "known_error": "It usually reads low, and it failed its check on films. For about 55 bulk oxide glasses at room temperature, it gave a median 0.8 of the measured value, and 0.65 to 1.1 for eight in ten. About a quarter of those were measured as diffusivities, which we multiplied by our own heat capacities. For 19 oxide and nitride films the median was 0.8 too, but that range was 0.5 to 1.6, and it predicted the changes between one laboratory's films no better than assuming none. In–Zn and In–Ga–Zn oxides read 0.45 to 0.75, and no oxide of Hf or Zr could be checked. Other temperatures are nearly unchecked, and the cold values can be much lower still, as Si₃N₄'s was at 100 K.", "at_300_k_w_per_m_k": 0.934, "along_x_y_and_z_at_300_k_w_per_m_k": [0.888, 0.902, 1.01], "by_temperature_w_per_m_k": {"100 K": 0.406, "150 K": 0.602, "200 K": 0.745, "250 K": 0.852, "300 K": 0.934, "400 K": 1.05, "500 K": 1.12, "600 K": 1.17}}, "dielectric_response": {"method": "Perturbation theory in r²SCAN+rVV10 by our DFT code, on a shifted 2×2×2 mesh, with the ions' part from the harmonic modes at Γ. One soft mode can dominate that part in a cell.", "known_error": "These weren't themselves checked against measurements. In 356 oxide cells both constants were a median 2% above those of a method in VASP, whose static constant erred by about 25% against measured oxides. That one was 1.6 to 1.8 times too high for five of nine films with much La or Zr, and only 0.4 to 0.6 of the four highest measured constants, those of Nb₂O₅, SrTa₂O₆, LaLuO₃ and a bismuth borate.", "electronic_dielectric_constant": 2.6, "static_dielectric_constant": 4.94, "mean_born_charges_e": {"B": 2.11, "N": -2.04, "O": -1.7, "Si": 3.21}}, "run_times": ["r²SCAN+rVV10 relaxation, perturbation theory with a field and Allen–Feldman sums in our DFT code (100 atoms): 400 s on 16 vCPUs (AMD EPYC)."]}